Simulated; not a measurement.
{"formula": "Sr2In2O5", "space_group": "Ima2", "property": "band gap", "method": {"name": "HSE06, without phonons or spin–orbit coupling, but for the values that name the coupling", "program": "dft", "known_error": "In our tests on 31 oxides and halides of Zn, Cd, Ga, In, Ge, Sn or Sb, HSE06's gap was nearly always narrower than the measured one, by 0.55 eV on average."}, "notes": ["Coordinates of k are in the reciprocal axes of the conventional cell."], "structure": {"cell": {"a": 15.86, "b": 6.066, "c": 5.836}, "sites": [["Sr", "8c", 0.107, 0.0251, 0], ["In", "4a", 0, 0, 0.4864], ["In", "4b", 0.25, 0.5634, 0.028], ["O", "4b", 0.25, 0.6177, 0.3858], ["O", "8c", 0.0162, 0.7441, 0.2403], ["O", "8c", 0.1385, 0.0781, 0.4435]], "relaxed_in": "r²SCAN", "starting_structure": "a measured one from the Crystallography Open Database"}, "values": {"band_gap_eV": 2.3, "gap_type": "direct", "valence_top_at": "Γ", "conduction_bottom_at": "Γ", "least_direct_gap_eV": 2.3, "band_gap_with_spin_orbit_eV": 2.3}, "ground_state": {"method": "r²SCAN", "program": "dft", "energy_above_hull_meV_per_atom": 47, "band_gap_eV": 1.46, "magnetic_order": "none"}, "notes_on_the_results": {"notes": ["The valence bands are as high at the zone-boundary point k = (1, 0, 0), to within 0.01 eV.", "Spin–orbit coupling doesn't change the gap in r²SCAN on this structure, and so is taken not to change HSE06's."]}, "run_times": {"this_property": ["HSE06 single point (18 atoms, 64 k-points): 1.9 min on 16 vCPUs (Intel Xeon).", "r²SCAN+SOC single point with band energies (18 atoms, 32 k-points, with a search for the band edges): 3.7 min on 16 vCPUs (AMD EPYC).", "Together these used 90 vCPU-minutes.", "Of these, the runs added for a study of the band edges with spin–orbit coupling used 59 vCPU-minutes."]}}